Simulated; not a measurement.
{"formula": "Y6Ge3S14", "space_group": "P3", "property": "pair of antisites", "of": {"defect": "Ge and Y on each other's sites", "charge": 0}, "method": {"name": "r²SCAN supercell, relaxed in a fixed cell", "program": "dft", "known_error": "It wasn't checked against measurement; in our tests larger cells changed it by up to 0.52 eV, and may change it by more where the two atoms aren't neighbours or leave their sites."}, "notes": ["Two nearby atoms of unlike elements, from among Ge and Y, were exchanged in a supercell of 69 atoms that repeats every 11.5 Å, and all atoms were relaxed in the fixed cell.", "Only the neutral defect was calculated, though in a crystal with a gap a charged one may cost less.", "An element's sites are numbered in the order in which the structure lists them.", "The remaining notes are on the crystal's structure and ground state.", "The gap in r²SCAN is typically 20 to 30% too narrow, by our tests."], "values": {"energy_to_exchange_two_nearby_atoms_eV": 0.35}, "structure": {"cell": {"a": 9.822, "c": 5.906}, "sites": [["Y", "3d", 0.0256, 0.4714, 0], ["Y", "3d", 0.3034, 0.193, 0.5149], ["Ge", "1a", 0, 0, 0.0908], ["Ge", "1b", "1/3", "2/3", 0.5789], ["Ge", "1c", "2/3", "1/3", 0.2234], ["S", "1a", 0, 0, 0.7177], ["S", "1b", "1/3", "2/3", 0.2072], ["S", "3d", 0.0896, 0.2351, 0.2494], ["S", "3d", 0.1889, 0.7569, 0.7404], ["S", "3d", 0.4047, 0.2293, 0.9513], ["S", "3d", 0.515, 0.0786, 0.4466]], "relaxed_in": "r²SCAN", "starting_structure": "a calculated one from the Alexandria database"}, "ground_state": {"method": "r²SCAN", "program": "dft", "energy_above_hull_meV_per_atom": 27, "magnetic_order": "none"}, "notes_on_the_results": {"notes": ["The cheapest pair is Ge3–Y1 (3.35 Å), whose exchange takes 0.35 eV.", "The mean distance to the atoms that were nearest to each site goes from 2.65 to 2.69 Å with Y on Ge3's site (6 S, which end at 2.59 to 2.78 Å) and from 2.86 to 2.93 Å with Ge on Y1's site (7 S, which end at 2.51 to 3.68 Å). Those atoms are each site's nearest before the swap, and needn't be so afterwards. The distances that shorten by 0.4 Å or more, to under 3.6 Å, are 1 Ge–S from 2.92 to 2.51 Å and 1 Ge–S from 3.07 to 2.54 Å. One Ge atom moves by 0.7 Å.", "The crystal's gap in r²SCAN is 1.51 eV, and the swap leaves no level deep in it, and no free electrons or holes.", "A learned potential (PET-OMat) gave DFT its first guesses, and found no other low minimum by pushing the atoms around this pair, leaving aside any in which it goes back. Also relaxed: Ge3–Y2 (3.56 Å), 0.32 eV higher. Further pairs were relaxed only with that potential, which puts Ge1–Y1 (4.54 Å), Ge1–Y2 (3.62 Å), Ge2–Y1 (3.63 Å) and Ge2–Y2 (4.53 Å) higher, though it can misrank them."]}, "run_times": {"this_property": ["The learned potential PET-OMat, relaxations of a supercell with an antisite pair (69 atoms, 6 defect positions): 62 s on 16 vCPUs (AMD EPYC).", "r²SCAN relaxation in a fixed cell, 3 runs (69 atoms, 2×2×2 k-mesh): from 37 s to 42 s (both of those: 6 steps) on 16 vCPUs (AMD EPYC), summing to 2.0 min.", "r²SCAN single point, 6 runs: from 13 s (23 atoms, 81 k-points) to 69 s (69 atoms, 3×3×3 k-mesh) on 16 vCPUs (AMD EPYC), summing to 4.0 min.", "r²SCAN single point (23 atoms, 24 k-points): 11 s on 4 vCPUs (AMD EPYC).", "Together these used 1.9 vCPU-hours.", "Its runs, timed or not, include those on the perfect crystal."]}}